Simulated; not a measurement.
{"formula": "Zn3SeS2", "space_group": "Cc", "property": "point defect", "of": {"defect": "Se on Zn's site", "site": ["Zn", "4a", 0.0183, 0.4102, 0.0132]}, "method": {"name": "DD-RSH-CAM supercell at one k-point, with the atoms held where r²SCAN left them after a search in PBEsol, and corrected for its size", "program": "VASP 6.6.1, with our DFT code for the band gap and the permittivities, and pydefect 0.10.1 for the correction", "known_error": "This sort of defect wasn't checked systematically, but donors' levels deeper than 0.1 eV were 0.4 eV from measured ones on average, and anion vacancies' 0.2 eV."}, "notes": ["Charges from +4 to −2 were calculated, in a supercell of 48 atoms whose images lie 10.3 Å apart. There, at one mean-value k-point, away from Γ, VASP relaxed 28 defect structures with PBEsol, and then, with r²SCAN, the best at each charge that the defect held. A relaxation stops, often at its first step in the second functional, once it is predicted to gain under 4 meV more in the first or 8 meV in the second, and that gain is counted. One that runs out of steps may have up to 50 meV left. The size correction (after Kumagai and Oba) uses a static permittivity of 8.9. Of three sites it is on the one that is lowest at a charge of +4, by 0.29 and 0.31 eV in PBEsol. Its other charges were started only there, and on another site its levels may differ.", "Only the nearest neighbours are listed, so longer bonds may be left out.", "The remaining notes are on the crystal's structure and ground state.", "The gap in r²SCAN is typically 20 to 30% too narrow, by our tests."], "values": {"host_band_gap_eV": 3.65, "stable_charges": [2, 1, 0, -1, -2], "transition_levels": [{"charges": "+2/+1", "above_valence_band_eV": 0.54, "below_conduction_band_eV": 3.11}, {"charges": "+1/0", "above_valence_band_eV": 1.18, "below_conduction_band_eV": 2.47}, {"charges": "0/-1", "above_valence_band_eV": 2.44, "below_conduction_band_eV": 1.21}, {"charges": "-1/-2", "above_valence_band_eV": 2.68, "below_conduction_band_eV": 0.97}]}, "structure": {"cell": {"a": 6.712, "b": 11.63, "c": 6.71, "beta": 109.46}, "sites": [["Zn", "4a", 0, 0.0828, 0], ["Zn", "4a", 0.0152, 0.2437, 0.5009], ["Zn", "4a", 0.0183, 0.4102, 0.0132], ["Se", "4a", 0.386, 0.0848, 0.1288], ["S", "4a", 0.3857, 0.2524, 0.6301], ["S", "4a", 0.3865, 0.417, 0.1297]], "relaxed_in": "r²SCAN", "starting_structure": "a calculated one from the Alexandria database"}, "ground_state": {"method": "r²SCAN", "program": "our DFT code", "energy_above_hull_meV_per_atom": 6, "magnetic_order": "none"}, "notes_on_the_results": {"notes": ["VASP then ran DD-RSH-CAM on five of the defect's structures and on the perfect cell, with the atoms held. Those are the states that were stable in r²SCAN or might become so, and the hybrid hasn't tested any other charge. The valence-band top is the perfect cell's highest level, moved by r²SCAN's step from its k-point to the true top, and the gap of 3.7 eV is DD-RSH-CAM's by our DFT code. DD-RSH-CAM's share of exact exchange falls from 100% at short range to 17% at long range, which is the inverse of the crystal's electronic permittivity, and is half way between at 0.4 Å.", "As the Fermi level rises through the gap, the defect's charge goes from +2 to +1, then 0, then −1, then −2. (+2/+1) lies 0.54 eV above the valence-band top and 3.11 eV below the conduction-band bottom. (+1/0) lies 1.18 eV above the valence-band top and 2.47 eV below the conduction-band bottom. (0/−1) lies 2.44 eV above the valence-band top and 1.21 eV below the conduction-band bottom. (−1/−2) lies 2.68 eV above the valence-band top and 0.97 eV below the conduction-band bottom.", "Counting from the valence-band top, the study from r²SCAN's energies, in HSE06's gap of 3.0 eV, has (+2/+1) at 0.29 eV; (+1/0) at 0.90 eV; (0/−1) at 2.00 eV; (−1/−2) at 2.29 eV. That puts (+2/+1) 2.69 eV, (+1/0) 2.08 eV, (0/−1) 0.99 eV and (−1/−2) 0.69 eV below HSE06's conduction-band bottom.", "At a charge of +2, it has 2 S at 2.49 Å and 2 Se at 2.54 Å, where Zn had 2 S at 2.33 Å and 2 Se at 2.44 Å. At a charge of +1, with one unpaired electron and 89% of the atoms' spin on two Se, it has 2 S at 2.46 Å and 2 Se at 2.51 to 2.99 Å, where Zn had 2 S at 2.33 Å and 2 Se at 2.44 Å, and lies 0.6 Å off the site. At a charge of 0, it has 1 S at 2.47 Å and 2 Se at 2.52 Å, where Zn had 2 S at 2.33 Å and 2 Se at 2.44 Å (of which 1 S is now 3.24 Å away), and lies 0.9 Å off the site. At a charge of −1, with one unpaired electron and 60% of the atoms' spin on one Se, it has 2 S at 2.33 to 2.61 Å, 1 Zn at 2.68 Å and 1 Se at 2.98 Å, where Zn had 2 S at 2.33 Å and 2 Se at 2.44 Å (of which 1 Se is now 3.32 Å away), and lies 1.1 Å off the site, and one S atom has moved 0.8 Å away from the defect's site. At a charge of −2, it has 2 S at 2.31 to 2.68 Å and 1 Zn at 2.45 Å, where Zn had 2 S at 2.33 Å and 2 Se at 2.44 Å (of which 2 Se are now 3.33 to 3.37 Å away), and lies 1.4 Å off the site, and one S atom has moved 1.0 Å away from the defect's site."]}, "run_times": {"this_property": ["Our DFT code, r²SCAN DFPT permittivity and Born charges with their ground state (12 atoms, 4×4×4 k-mesh, further k-points of its own for the field's response): 42 s on 16 vCPUs (AMD EPYC).", "Our DFT code, RPA@r²SCAN dielectric matrix at one q-point with its ground state (12 atoms, 3 k-points, 1,030 empty bands, 150 eV screening cutoff): 44 s on 16 vCPUs (AMD EPYC).", "Our DFT code, DD-RSH-CAM single point (12 atoms, 36 k-points): 2.1 min on 16 vCPUs (AMD EPYC).", "Our DFT code, DD-RSH-CAM's screened stand-in single point with band energies (12 atoms, 36 k-points, bands at 1 k-point): 2.0 min on 16 vCPUs (AMD EPYC).", "Our DFT code, r²SCAN single point (12 atoms, 36 k-points): 7 s on 4 vCPUs (Intel Xeon 6975P-C).", "Our DFT code, HSE06 single point with band energies (12 atoms, 36 k-points, bands at 1 k-point): 80 s on 16 vCPUs (AMD EPYC).", "Our DFT code, r²SCAN single point with band energies (12 atoms, 100 k-points, bands at 4 k-points): 27 s on 4 vCPUs (AMD EPYC).", "Our DFT code, r²SCAN DFPT Γ-point phonons, permittivity and Born charges with their ground state (12 atoms, 4×4×4 k-mesh, further k-points of its own for the field's response): 79 s on 16 vCPUs (AMD EPYC).", "pydefect, finite-size charge corrections, 31 runs: 1 to 3 s each on 4 vCPUs, summing to 63 s.", "Its runs, timed or not, include those on the perfect crystal, and the semilocal search for the defect's structures."]}}